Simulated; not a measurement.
{"formula": "CsErZnTe3", "space_group": "Cmcm", "property": "the gap and the moments in a hybrid functional", "method": {"name": "a hybrid functional, starting from the crystal as relaxed in r²SCAN+rVV10", "program": "dft", "settings": {"hybrid": "B3LYP"}, "run_in": "B3LYP", "as_run": ["The DFT code calculated the crystal as relaxed in r²SCAN+rVV10, with no atom moved, in B3LYP, which has 20% exact exchange at every range, with parameters fitted to molecules."], "in_general": "Bands and any moments are made self-consistent in the hybrid from the ground state's magnetic order, with atoms held and without spin–orbit coupling. The less a crystal screens, the more exact exchange it needs. In our tests against 125 nonmagnetic solids' measured gaps, HSE06 was mostly nearer where PBE0 gave under 5 eV, which averaged 0.5 too wide. PBE0 was nearer above. Beyond 6.5 eV both fell short. The DFT code gives the levels and the moments, and our own scripts find the band edges among them.", "caveats": ["The 4f electrons of Er are held in the core, so these bands lack their levels, some of which may really lie inside a gap.", "Spin–orbit coupling, which is left out, may narrow this gap. In our tests on 257 tellurides, pooled over methods from PBE and r²SCAN to hybrids and G₀W₀, it took 0.2 eV off the gap in the median, and up to 0.6.", "Our PAW files hold the 4f electrons of Er in the core, as those of a trivalent ion, so its 4f moments and levels are left out unless a method treats that shell by name."]}, "notes": ["The DFT code calculated the crystal as relaxed in r²SCAN+rVV10, with no atom moved, in B3LYP, which has 20% exact exchange at every range, with parameters fitted to molecules.", "The 4f electrons of Er are held in the core, so these bands lack their levels, some of which may really lie inside a gap."], "structure": {"cell": {"a": 4.353, "b": 16.746, "c": 11.537}, "sites": [["Cs", "4c", 0, 0.2552, 0.25], ["Er", "4a", 0, 0, 0], ["Zn", "4c", 0, 0.5402, 0.25], ["Te", "4c", 0, 0.942, 0.25], ["Te", "8f", 0, 0.3779, 0.5555]], "relaxed_in": "r²SCAN+rVV10", "starting_structure": "a measured one from the Crystallography Open Database"}, "values": {"band_gap_by_B3LYP_in_eV": 2.51}, "notes_on_the_results": {"notes": ["Band gap (B3LYP): 2.51 eV, direct, at Γ. Spin–orbit coupling, which is left out, may narrow this gap. In our tests on 257 tellurides, pooled over methods from PBE and r²SCAN to hybrids and G₀W₀, it took 0.2 eV off the gap in the median, and up to 0.6. r²SCAN+rVV10's own gap is 1.71 eV, and direct."]}, "run_times": {"this_calculation": ["B3LYP single point with band energies (12 atoms, 24 k-points, bands at 3 k-points): 2.3 min on 16 vCPUs (AMD EPYC)."]}}